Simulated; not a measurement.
{"formula": "ZrFe", "space_group": "Pm-3m", "property": "relaxed structure and formation energy", "method": {"name": "r²SCAN", "program": "dft", "known_error": "On magnetic metals in our tests, it missed measured formation enthalpies by 0.08 eV per atom and volumes by 2% on average. Its competing phases and elements may have used any of our builds. Put on one zero, their energies agreed within 0.13 meV per atom in nine of ten, but about one magnetic run in fifty ended in another state."}, "notes": ["A learned potential took the relaxation's first steps, and DFT finished it. No distortion of lower symmetry was looked for, except any that an order of spins or orbitals brings, so the crystal may be unstable against one.", "The hull is built from a list of measured and predicted phases of these elements, in the same method. Most of those were relaxed by a learned potential and then loosely by DFT, which in a few left the potential's cell as it was.", "In our tests the cohesive energies of 22 transition metals missed by 0.4 eV per atom on average, and a compound carries its elements' errors in proportion.", "The states at the Fermi level are averaged over about 0.1 eV.", "The formation energy is relative to ω-Zr (lower in r²SCAN than its usual form) and ferromagnetic bcc Fe.", "r²SCAN puts the magnetic metals Cr, Fe and Co too low in energy beside many of their compounds, so one that has been made can seem unstable, most of all where that element is among its competing phases. In our tests, the formation energies of CoSb, Co₂P, Zr₂Co, HfCo₂, FeGe, FeSi and Cr₃Si lay about 0.1 to 0.2 eV per atom above measured ones, but those of Pt's alloys with Cr or Fe (CrPt₃, FePt, FePt₃ and Fe₃Pt) lay about as far below.", "r²SCAN can give a metal moments that are too large, or that the real one lacks, and can choose the wrong order."], "caution": "Some of these results are doubtful; see the notes after them.", "structure": {"cell": {"a": 3.185}, "sites": [["Zr", "1a", 0, 0, 0], ["Fe", "1b", 0.5, 0.5, 0.5]], "relaxed_in": "r²SCAN", "before_relaxation": {"source": "a calculated one from the Open Quantum Materials Database", "space_group": "Pm-3m", "cell": {"a": 3.165}, "sites": [["Zr", "1a", 0, 0, 0], ["Fe", "1b", 0.5, 0.5, 0.5]]}}, "values": {"formation_energy_eV_per_atom": -0.031, "energy_above_hull_meV_per_atom": 119, "cohesive_energy_eV_per_atom": 5.21, "band_gap_eV": 0.0, "states_at_fermi_level_per_eV_per_atom": 0.45, "unenhanced_sommerfeld_coefficient_mJ_per_K2_per_mol_of_atoms": 1.07, "density_g_per_cm3": 7.56, "volume_Å3_per_atom": 16.16, "magnetic_order": "antiferromagnetic", "kind_of_order_is_decided_in_this_method": true, "net_moment_μB_per_formula_unit": 0.0, "dimensions_of_bonding": 3, "is_polar": false, "nearest_neighbours_Å": {"Zr–Fe": 2.76}, "neighbours": {"Zr": "8 Fe at 2.76 Å and 6 Zr at 3.19 Å", "Fe": "8 Zr at 2.76 Å and 6 Fe at 3.19 Å"}, "lowest_mixture_of_other_formulas": [{"formula": "ZrFe2", "space_group": "Fd-3m", "share_of_atoms": 0.75, "formation_energy_eV_per_atom": -0.199, "structure_is_from": "the Materials Project"}, {"formula": "Zr", "share_of_atoms": 0.25}], "energy_above_that_mixture_meV_per_atom": 119}, "notes_on_the_results": {"notes": ["Learned potentials relaxed some other structures of this formula and put them higher, and DFT didn't calculate them. The nearest is in space group Cmcm, and is estimated to lie about 95 meV per atom higher.", "The relaxed crystal is itself among the listed phases, one built by analogy with a form of ZrCo.", "In its magnetic order, a distortion strains the crystal by up to 1.0%, which is averaged out in the structure that is given."]}, "run_times": {"relaxation_and_ground_state": ["The learned potential PET-OMat, first guess at the structure, which DFT may not use (2 atoms): 8 s on 4 vCPUs (Intel Xeon).", "r²SCAN single point, 3 runs (2 atoms, spin-polarised): from 7 s (2,916 k-points, light settings) to 10 s (7×7×7 k-mesh) on 4 vCPUs (AMD EPYC), summing to 24 s.", "r²SCAN relaxation, 3 runs (spin-polarised): from 12 s (2 atoms, 2,916 k-points, 5 steps) to 17 s (4 atoms, 512 k-points, 6 steps) on 4 vCPUs (AMD EPYC), summing to 44 s.", "r²SCAN relaxation, 2 runs (spin-polarised, 5 steps): 7 s (8 atoms, 288 k-points) and 10 s (4 atoms, 3,456 k-points) on 16 vCPUs (AMD EPYC).", "r²SCAN single point, 12 runs (light settings): from 4 s (2 atoms, 2,916 k-points) to 20 s (8 atoms, 864 k-points, spin-polarised) on 4 vCPUs (AMD EPYC), summing to 2.2 min.", "r²SCAN single point (8 atoms, 864 k-points, spin-polarised, light settings): 9 s on 16 vCPUs (AMD EPYC).", "r²SCAN single point with band energies (4 atoms, 3,456 k-points, bands at 306 k-points, spin-polarised): 11 s on 16 vCPUs (AMD EPYC).", "Together these used 24 vCPU-minutes."]}}